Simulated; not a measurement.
{"formula": "Pd6Ge2S", "space_group": "P-62m", "property": "orbital make-up of the electronic states", "method": {"name": "r²SCAN, with Löwdin's projections of the states", "program": "our DFT code", "known_error": "In our tests on 61 crystals, our DFT code and VASP agreed within 0.05 eV on a centre and 1 point on a share nine times in ten, but another choice of orbitals often changes a share by 10 to 60% of itself, and typically moves a centre by 0.1 eV, or by 0.3 for an early metal's d and 0.7 for a metal's p."}, "notes": ["Our DFT code projects the states on free atoms' orbitals, made orthogonal by Löwdin's method, and our own script averages over energy, so counts and shares are approximate.", "A shell's centre is the mean energy of the middle 80% of its filled states, over all its element's atoms, and its marks are the means around their 10% and 90% points. Its count includes its share of the bonds, so a formally empty shell has one too.", "Energies are from the Fermi level, and states are counted down to −12 eV, or −17 for Ge 4s, Ge 4p and S 3p. A shell may have gaps between its marks, so its centre is a mean and needn't be a level. Weight in a distant band can pull a mark far out, and the centre too.", "Densities of states are of both spins, and are converged to about 5%, except beside narrow peaks and in dips. Those at the Fermi level are averaged over about 0.1 eV, so beside a steep edge they take in its tail.", "The rest of the states lies in shells that aren't named, such as most elements' outer s, or in no orbital, as between the atoms. Most metals' empty p shells aren't projected on, so their neighbours' counts and shares take in part of that weight."], "structure": {"cell": {"a": 6.857, "c": 3.309}, "sites": [["Pd", "3f", 0.2833, 0, 0], ["Pd", "3g", 0.6163, 0, 0.5], ["Ge", "2c", "1/3", "2/3", 0], ["S", "1b", 0, 0, 0.5]], "relaxed_in": "r²SCAN", "starting_structure": "a calculated one from the Alexandria database"}, "values": {"filled_shells": {"Pd 4d": {"electrons_per_atom": 9.3, "centre_eV": -3.37, "lower_mark_eV": -5.6, "upper_mark_eV": -1.7}, "Ge 4s": {"electrons_per_atom": 1.4, "centre_eV": -9.59, "lower_mark_eV": -11.1, "upper_mark_eV": -2.7}, "Ge 4p": {"electrons_per_atom": 2.6, "centre_eV": -4.52, "lower_mark_eV": -6.5, "upper_mark_eV": -1.1}, "S 3p": {"electrons_per_atom": 4.4, "centre_eV": -5.61, "lower_mark_eV": -7.3, "upper_mark_eV": -1.2}}, "states_at_the_fermi_level_per_eV_per_atom": 0.33, "mean_states_per_eV_per_atom_in_ranges_from_the_fermi_level": {"−1.5 to 0 eV": 0.36, "−0.3 to 0 eV": 0.34, "0 to 0.3 eV": 0.41, "0 to 1.5 eV": 0.4}, "shares_at_the_fermi_level_percent": {"Pd 4d": 48, "Ge 4p": 20, "S 3p": 15, "Ge 4s": 5, "the rest": 12}, "states_at_the_fermi_level_per_eV_per_atom_of_its_element": {"Pd 4d": 0.24, "Ge 4s": 0.079, "Ge 4p": 0.3, "S 3p": 0.44}}, "ground_state": {"method": "r²SCAN", "program": "our DFT code", "energy_above_hull_meV_per_atom": 95, "magnetic_order": "none"}, "notes_on_the_results": {"notes": ["Within 1.5 eV of the Fermi level the density of states, per eV and atom and averaged over about 0.1 eV, is highest (0.93) at the lower end of that range. Within 1.5 eV of the Fermi level it is lowest (0.17) at +1.10 eV."]}, "run_times": {"this_property": ["Our DFT code, r²SCAN single point with density of states (9 atoms, 396 k-points, 2,420-point k-mesh for the density of states): 55 s on 4 vCPUs (AMD EPYC)."]}}